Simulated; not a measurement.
{"formula": "K3LuV2O8", "space_group": "P-3m1", "property": "Bader charges", "method": {"name": "r²SCAN, with Bader's analysis of the density", "program": "our DFT code", "known_error": "In our tests on over 100 crystals, our DFT code's and VASP's mean charges of an element differed by 0.01 e in the median, and by about 0.3 e at most, in perchlorates, where our DFT code's match a calculation with all the electrons."}, "notes": ["Sites are numbered by element in the order of the structure's list, and are given only where an element's atoms differ by 0.05 e or more.", "A Bader charge is not an oxidation state: in a salt it's usually smaller, and in an alloy it also counts how the atoms share the space.", "Our own script averages the atoms' charges, and gives any maximum of the density on a bond between two like atoms of a non-metal or metalloid to those atoms.", "The remaining notes are on the crystal's structure and ground state.", "In a chromate or an alkali metal's vanadate, the gap in r²SCAN can be too wide, as four were by 15 to 23% in our tests."], "values": {"mean_charges_e": {"K": 0.87, "Lu": 2.25, "V": 2.24, "O": -1.17}, "charges_of_unlike_sites_e": {"O1": -1.02, "O2": -1.22}, "mean_basin_volumes_Å3": {"K": 19.3, "Lu": 11.8, "V": 7.5, "O": 17.3}}, "structure": {"cell": {"a": 5.866, "c": 7.486}, "sites": [["K", "1a", 0, 0, 0], ["K", "2d", "1/3", "2/3", 0.3179], ["Lu", "1b", 0, 0, 0.5], ["V", "2d", "1/3", "2/3", 0.7573], ["O", "2d", "1/3", "2/3", 0.9769], ["O", "6i", 0.1736, 0.8264, 0.6752]], "relaxed_in": "r²SCAN", "starting_structure": "a measured one from the Crystallography Open Database"}, "ground_state": {"method": "r²SCAN", "program": "our DFT code", "energy_above_hull_meV_per_atom": 0, "magnetic_order": "none"}, "run_times": {"this_property": ["Our DFT code, r²SCAN single point with Bader charges (14 atoms, 240 k-points): 18 s on 4 vCPUs (AMD EPYC)."]}}